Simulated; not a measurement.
{"formula": "Ca2Sc3Sn4", "space_group": "P2_1/c", "property": "orbital make-up of the electronic states", "method": {"name": "r²SCAN, with Löwdin's projections of the states", "program": "our DFT code", "known_error": "In our tests on 61 crystals, our DFT code and VASP agreed within 0.05 eV on a centre and 1 point on a share nine times in ten, but another choice of orbitals often changes a share by 10 to 60% of itself, and typically moves a centre by 0.1 eV, or by 0.3 for an early metal's d and 0.7 for a metal's p."}, "notes": ["Our DFT code projects the states on free atoms' orbitals, made orthogonal by Löwdin's method, and our own script averages over energy, so counts and shares are approximate.", "A shell's centre is the mean energy of the middle 80% of its filled states, over all its element's atoms, and its marks are the means around their 10% and 90% points. Its count includes its share of the bonds, so a formally empty shell has one too.", "Energies are from the Fermi level, and states are counted down to −17 eV. A shell may have gaps between its marks, so its centre is a mean and needn't be a level. Weight in a distant band can pull a mark far out, and the centre too.", "Densities of states are of both spins, and are converged to about 5%, except beside narrow peaks and in dips. Those at the Fermi level are averaged over about 0.1 eV, so beside a steep edge they take in its tail.", "The rest of the states lies in shells that aren't named, such as most elements' outer s, or in no orbital, as between the atoms. Most metals' empty p shells aren't projected on, so their neighbours' counts and shares take in part of that weight.", "The empty d shell of Ca is projected on for the shares, and not for the counts.", "The d shells of Ca and Sc are wide enough to take in part of the neighbours' states, so their weight in the filled states and at the Fermi level can be too high.", "These states are calculated without spin–orbit coupling, which would split Sn 5p."], "caution": "The crystal's structure or ground state is in some doubt; see the notes after the results.", "structure": {"cell": {"a": 7.96, "b": 8.088, "c": 7.656, "beta": 107.77}, "sites": [["Ca", "4e", 0.3119, 0.1786, 0.44], ["Sc", "2a", 0, 0, 0], ["Sc", "4e", 0.2515, 0.6658, 0.2488], ["Sn", "4e", 0.0017, 0.1312, 0.6364], ["Sn", "4e", 0.4124, 0.5393, 0.64]], "relaxed_in": "r²SCAN", "starting_structure": "a calculated one from the Alexandria database"}, "values": {"filled_shells": {"Sc 3d": {"electrons_per_atom": 1.8, "centre_eV": -1.67, "lower_mark_eV": -5.1, "upper_mark_eV": -0.4}, "Sn 5s": {"electrons_per_atom": 1.5, "centre_eV": -7.57, "lower_mark_eV": -8.9, "upper_mark_eV": -5.0}, "Sn 5p": {"electrons_per_atom": 3.5, "centre_eV": -2.22, "lower_mark_eV": -4.4, "upper_mark_eV": -0.9}}, "states_at_the_fermi_level_per_eV_per_atom": 0.27, "mean_states_per_eV_per_atom_in_ranges_from_the_fermi_level": {"−1.5 to 0 eV": 0.57, "−0.3 to 0 eV": 0.17, "0 to 0.3 eV": 0.73, "0 to 1.5 eV": 0.75}, "shares_at_the_fermi_level_percent": {"Sc 3d": 60, "Sn 5p": 20, "Ca 3d": 12, "Sn 5s": 1, "the rest": 6}, "states_at_the_fermi_level_per_eV_per_atom_of_its_element": {"Ca 3d": 0.14, "Sc 3d": 0.49, "Sn 5s": 0.008, "Sn 5p": 0.13}}, "ground_state": {"method": "r²SCAN", "program": "our DFT code", "energy_above_hull_meV_per_atom": 0, "magnetic_order": "ferromagnetic", "kind_of_order_is_decided_in_this_method": false}, "notes_on_the_results": {"notes": ["Within 1.5 eV of the Fermi level the density of states, per eV and atom and averaged over about 0.1 eV, is highest (0.90) at +0.55 eV. Within 1.5 eV of the Fermi level it is lowest (0.16) at −0.10 eV.", "The remaining notes are on the crystal's structure and ground state.", "The magnetic order is undecided, since the lowest states are too close to rank with confidence. DFT often gives a metal weak moments that the real one lacks, so this one's may not be real."]}, "run_times": {"this_property": ["Our DFT code, r²SCAN single point with density of states, 2 runs (18 atoms, 5×5×5 k-mesh, 648-point k-mesh for the density of states, spin-polarised): 3.4 to 3.8 min each on 16 vCPUs (AMD EPYC).", "Of these, the runs added for the analysis of the shells (methods run: r²SCAN) used 61 vCPU-minutes.", "Of these, the runs added for the analysis of the Fermi level (methods run: r²SCAN) used 55 vCPU-minutes.", "A calculation may also rest on runs that weren't added for it."]}}